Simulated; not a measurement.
{"formula": "Ba2YAlTe5", "space_group": "Cmc2_1", "property": "effective masses", "method": {"name": "r²SCAN+rVV10 without spin–orbit coupling or phonons, as the bare bands' conductivity masses, averaged over each edge's carriers at 300 K", "program": "The DFT code and BoltzTraP2 26.3.1", "known_error": "In our tests against HSE06 with spin–orbit coupling, r²SCAN's mean masses were 8% off for the electrons of 12 semiconductors and 13% off for the holes of nine, which were mostly too light."}, "notes": ["A carrier's mass is the harmonic mean over directions.", "The distance to the next band is the least at one k-point, among the states within 0.1 eV of the edge.", "Spin–orbit coupling on its heavy atoms can change the masses markedly.", "Coordinates of k are in the reciprocal axes of the conventional cell.", "The remaining notes are on the crystal's structure and ground state.", "The gap in r²SCAN+rVV10 is typically 20 to 30% too narrow, by our tests.", "With spin–orbit coupling a gap in r²SCAN+rVV10 is usually too narrow, so it needn't be nearer the real one than the gap without."], "values": {"electron_mass_mₑ": 0.46, "electron_masses_by_direction_mₑ": {"along a": 0.21, "along c": 0.81, "along b": 1.8}, "electron_density_of_states_mass_mₑ": 0.62, "effective_density_of_conduction_states_at_300_K_per_cm3": 1.2e+19, "conduction_bottom_at": "zone-boundary point k = (0, 1, 0)", "distance_to_the_next_conduction_band_eV": 0.06, "hole_mass_mₑ": 0.67, "hole_masses_by_direction_mₑ": {"along b": 0.32, "along a": 1.4, "along c": 1.5}, "hole_density_of_states_mass_mₑ": 0.86, "effective_density_of_valence_states_at_300_K_per_cm3": 2e+19, "valence_top_at": "Γ", "distance_to_the_next_valence_band_eV": 0.02}, "structure": {"cell": {"a": 4.471, "b": 20.104, "c": 14.213}, "sites": [["Ba", "4a", 0, 0.1215, 0], ["Ba", "4a", 0, 0.126, 0.3597], ["Y", "4a", 0, 0.2034, 0.6604], ["Al", "4a", 0, 0.4393, 0.2617], ["Te", "4a", 0, 0.0429, 0.6563], ["Te", "4a", 0, 0.2972, 0.0162], ["Te", "4a", 0, 0.3122, 0.3151], ["Te", "4a", 0, 0.3515, 0.6787], ["Te", "4a", 0, 0.5011, 0.4199]], "relaxed_in": "r²SCAN+rVV10", "starting_structure": "a calculated one from the Alexandria database"}, "ground_state": {"method": "r²SCAN+rVV10", "program": "dft", "energy_above_hull_meV_per_atom": 0, "magnetic_order": "none"}, "run_times": {"this_property": ["r²SCAN+rVV10 single point with band energies, 6 runs (18 atoms, 20 k-points): from 38 s (bands at 26 k-points) to 2.3 min (bands at 320 k-points) on 16 vCPUs (AMD EPYC), summing to 9.1 min.", "BoltzTraP2, band interpolation and Boltzmann transport (18 atoms, 8 bands, 498 irreducible k-points): 14 s on 4 vCPUs (Intel Xeon).", "Together these used 2.4 vCPU-hours."]}}